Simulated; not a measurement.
{"formula": "AgZn7Al4", "space_group": "P-3m1", "property": "orbital make-up of the electronic states", "method": {"name": "r²SCAN, with Löwdin's projections of the states", "program": "our DFT code", "known_error": "In our tests on 61 crystals, our DFT code and VASP agreed within 0.05 eV on a centre and 1 point on a share nine times in ten, but another choice of orbitals often changes a share by 10 to 60% of itself, and typically moves a centre by 0.1 eV, or by 0.3 for an early metal's d and 0.7 for a metal's p."}, "notes": ["Our DFT code projects the states on free atoms' orbitals, made orthogonal by Löwdin's method, and our own script averages over energy, so counts and shares are approximate.", "A shell's centre is the mean energy of the middle 80% of its filled states, over all its element's atoms, and its marks are the means around their 10% and 90% points. Its count includes its share of the bonds, so a formally empty shell has one too.", "In our tests against measurement (in arXiv:1505.05245 and arXiv:2007.11150), r²SCAN put the d states of Zn and Cd 1.6 to 3.2 eV too high.", "Energies are from the Fermi level, and states are counted down to −12 eV, or −17 for Zn 3d and Al 3p. A shell may have gaps between its marks, so its centre is a mean and needn't be a level. Weight in a distant band can pull a mark far out, and the centre too.", "Densities of states are of both spins, and are converged to about 5%, except beside narrow peaks and in dips. Those at the Fermi level are averaged over about 0.1 eV, so beside a steep edge they take in its tail."], "caution": "Some of these results are doubtful; see the notes after them.", "structure": {"cell": {"a": 2.857, "c": 25.806}, "sites": [["Ag", "1a", 0, 0, 0], ["Zn", "1b", 0, 0, 0.5], ["Zn", "2c", 0, 0, 0.252], ["Zn", "2d", "1/3", "2/3", 0.0851], ["Zn", "2d", "1/3", "2/3", 0.3325], ["Al", "2d", "1/3", "2/3", 0.5838], ["Al", "2d", "1/3", "2/3", 0.8316]], "relaxed_in": "r²SCAN", "starting_structure": "a calculated one from the Alexandria database"}, "values": {"filled_shells": {"Ag 4d": {"electrons_per_atom": 9.9, "centre_eV": -5.35, "lower_mark_eV": -6.8, "upper_mark_eV": -4.1}, "Zn 3d": {"electrons_per_atom": 10.0, "centre_eV": -7.9, "lower_mark_eV": -8.4, "upper_mark_eV": -7.4}, "Al 3p": {"electrons_per_atom": 2.7, "centre_eV": -4.51, "lower_mark_eV": -8.9, "upper_mark_eV": -1.0}}, "states_at_the_fermi_level_per_eV_per_atom": 0.26, "mean_states_per_eV_per_atom_in_ranges_from_the_fermi_level": {"−1.5 to 0 eV": 0.29, "−0.3 to 0 eV": 0.27, "0 to 0.3 eV": 0.26, "0 to 1.5 eV": 0.28}, "shares_at_the_fermi_level_percent": {"Al 3p": 30, "Zn 3d": 2, "Ag 4d": 1, "the rest": 67}, "states_at_the_fermi_level_per_eV_per_atom_of_its_element": {"Ag 4d": 0.031, "Zn 3d": 0.008, "Al 3p": 0.24}}, "ground_state": {"method": "r²SCAN", "program": "our DFT code", "energy_above_hull_meV_per_atom": 33, "magnetic_order": "none"}, "notes_on_the_results": {"notes": ["Within 1.5 eV of the Fermi level the density of states, per eV and atom and averaged over about 0.1 eV, is highest (0.35) at +1.05 eV. Within 1.5 eV of the Fermi level it is lowest (0.23) at +0.40 eV.", "The rest of the states lies in shells that aren't named, such as most elements' outer s, or in no orbital, as between the atoms. At the Fermi level it is so large that the named shells are a poor description. Most metals' empty p shells aren't projected on, so their neighbours' counts and shares take in part of that weight."]}, "run_times": {"this_property": ["Our DFT code, r²SCAN single point with density of states (12 atoms, 588 k-points, 2,028-point k-mesh for the density of states): 23 s on 16 vCPUs (Intel Xeon)."]}}